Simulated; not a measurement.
{"formula": "Zn2CoCl6", "space_group": "C2/c", "property": "Bader charges", "method": {"name": "r²SCAN+U+rVV10 (U = 2.3 eV on Co), with Bader's analysis of the density", "program": "our DFT code", "known_error": "In our tests on over 100 crystals, our DFT code's and VASP's mean charges of an element differed by 0.01 e in the median, and by about 0.3 e at most, in perchlorates, where our DFT code's match a calculation with all the electrons."}, "notes": ["A Bader charge is not an oxidation state: in a salt it's usually smaller, and in an alloy it also counts how the atoms share the space.", "Our own script averages the atoms' charges, and gives any maximum of the density on a bond between two like atoms of a non-metal or metalloid to those atoms.", "The remaining notes are on the crystal's structure and ground state.", "In our tests on five chlorides and bromides, the gap in r²SCAN with a U was up to 1.5 eV too narrow.", "r²SCAN+U+rVV10 can choose the wrong magnetic order, or give one to a crystal that really has none."], "caution": "The crystal's structure or ground state is in some doubt; see the notes after the results.", "structure": {"cell": {"a": 12.851, "b": 12.411, "c": 6.042, "beta": 113.61}, "sites": [["Zn", "8f", 0.1992, 0.0846, 0.335], ["Co", "4e", 0, 0.3208, 0.25], ["Cl", "8f", 0.1134, 0.4125, 0.5907], ["Cl", "8f", 0.1195, 0.233, 0.1143], ["Cl", "8f", 0.1397, 0.0764, 0.6393]], "relaxed_in": "r²SCAN+U+rVV10 (U = 2.3 eV on Co)", "starting_structure": "a calculated one from the Alexandria database"}, "values": {"mean_charges_e": {"Zn": 1.18, "Co": 1.25, "Cl": -0.6}, "mean_basin_volumes_Å3": {"Zn": 12.3, "Co": 12.7, "Cl": 30.6}}, "ground_state": {"method": "r²SCAN+U+rVV10", "program": "our DFT code", "energy_above_hull_meV_per_atom": 39, "magnetic_order": "antiferromagnetic"}, "notes_on_the_results": {"notes": ["The remaining notes are on the crystal's structure and ground state.", "The crystal's relaxation moved far from the starting structure."]}, "run_times": {"this_property": ["Our DFT code, r²SCAN+U+rVV10 single point with Bader charges (18 atoms, 90 k-points, spin-polarised): 92 s on 16 vCPUs (Intel Xeon)."]}}